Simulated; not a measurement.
{"formula": "Sr2FeN2", "space_group": "P-1", "property": "electronic permittivity and Born charges", "method": {"name": "HSE06 perturbation theory, with the ions held, on the structure from r²SCAN, in its magnetic order and averaged over that order's domains", "program": "dft", "known_error": "In our tests of HSE06 on 15 magnetic insulators, beside four in which it gave no value or didn't finish, the electronic permittivity was typically 6% from the measured one, and no crystal's mean error was much over 10%, except in two compounds of Eu, whose values were 20 and 51% too high."}, "notes": ["The indices and the reflectance, at normal incidence, hold well below the gap and above the vibrations, and the polarisability is by Clausius and Mossotti's relation. A single permittivity is a mean over directions, and the single index and the reflectance follow from the mean electronic permittivity. The principal indices are listed lowest first, and the birefringence is their spread.", "Tensors have x along a and y in the plane of a and b, and a Born tensor is that of the atom at its site's listed position, with a row for each direction of the field. An element's sites are numbered in the structure's order.", "The structure's stability wasn't tested in HSE06.", "The remaining notes are on the crystal's structure and ground state.", "r²SCAN can choose the wrong magnetic order, or give one to a crystal that really has none.", "r²SCAN puts the magnetic metals Cr, Fe and Co too low in energy beside many of their compounds, so this crystal's energy above the hull may be too high."], "caution": "Some of these results are doubtful; see the notes after them.", "structure": {"cell": {"a": 6.514, "b": 8.678, "c": 8.908, "alpha": 90.18, "beta": 109.41, "gamma": 102.32}, "sites": [["Sr", "2i", 0.114, 0.6941, 0.8312], ["Sr", "2i", 0.1356, 0.7006, 0.238], ["Sr", "2i", 0.2715, 0.4366, 0.5654], ["Sr", "2i", 0.3577, 0.1356, 0.8574], ["Sr", "2i", 0.3905, 0.1544, 0.3218], ["Fe", "1a", 0, 0, 0], ["Fe", "2i", 0.0882, 0.8939, 0.5233], ["Fe", "2i", 0.3916, 0.4679, 0.0897], ["N", "2i", 0.1851, 0.7156, 0.5485], ["N", "2i", 0.2107, 0.1085, 0.5446], ["N", "2i", 0.2599, 0.9293, 0.0681], ["N", "2i", 0.294, 0.4389, 0.865], ["N", "2i", 0.3011, 0.4445, 0.2692]], "relaxed_in": "r²SCAN", "starting_structure": "a calculated one from the Materials Project"}, "values": {"electronic_permittivity": 5.93, "refractive_index": 2.43, "principal_refractive_indices": [2.359, 2.432, 2.511], "birefringence": 0.152, "reflectance_below_the_gap": 0.174, "electronic_polarisability_Å3_per_formula_unit": 13.7, "electronic_permittivity_tensor": [[5.98, -0.23, -0.11], [-0.23, 6.14, -0.12], [-0.11, -0.12, 5.66]], "born_charges_e": [{"site": "Sr1", "mean": 2.34, "tensor": [[2.43, -0.14, 0.13], [-0.15, 2.36, -0.29], [-0.18, -0.11, 2.23]]}, {"site": "Sr2", "mean": 2.36, "tensor": [[2.38, -0.15, -0.18], [-0.17, 2.42, 0.18], [-0.1, 0.06, 2.27]]}, {"site": "Sr3", "mean": 2.7, "tensor": [[2.04, -0.12, -0.16], [0.11, 2.96, 0.2], [0.03, 0.15, 3.09]]}, {"site": "Sr4", "mean": 2.34, "tensor": [[2.41, -0.09, 0.09], [-0.08, 2.36, 0.09], [0.05, 0.06, 2.27]]}, {"site": "Sr5", "mean": 2.35, "tensor": [[2.53, 0.3, 0.12], [0.03, 2.24, -0.21], [0.26, -0.06, 2.27]]}, {"site": "Fe1", "mean": -0.36, "tensor": [[1.52, -1.21, 1.21], [-0.86, -1.14, -0.27], [1.09, -0.39, -1.45]]}, {"site": "Fe2", "mean": 0.19, "tensor": [[0.33, -0.69, 0.58], [-0.62, 1.73, -0.06], [0.56, -0.09, -1.48]]}, {"site": "Fe3", "mean": 0.13, "tensor": [[0.26, 0.83, -0.86], [0.87, -1.32, -0.17], [-0.59, -0.04, 1.45]]}, {"site": "N1", "mean": -2.81, "tensor": [[-2.52, 1.15, -0.17], [1.02, -3.79, 0.26], [-0.28, 0.24, -2.11]]}, {"site": "N2", "mean": -1.8, "tensor": [[-1.84, -0.57, -0.15], [-0.47, -2.14, -0.15], [-0.22, -0.21, -1.41]]}, {"site": "N3", "mean": -2.6, "tensor": [[-3.67, 0.58, -0.67], [0.59, -2.28, 0.2], [-0.48, 0.22, -1.85]]}, {"site": "N4", "mean": -2.19, "tensor": [[-2.23, -0.32, -0.26], [-0.47, -1.63, -0.14], [-0.22, -0.21, -2.72]]}, {"site": "N5", "mean": -2.83, "tensor": [[-2.87, -0.18, 0.92], [-0.23, -2.35, 0.22], [0.6, 0.17, -3.28]]}]}, "ground_state": {"method": "r²SCAN", "program": "dft", "energy_above_hull_meV_per_atom": 12, "magnetic_order": "ferrimagnetic", "kind_of_order_is_decided_in_this_method": false}, "notes_on_the_results": {"notes": ["Where the gap without exact exchange is narrow or closed, as it is here, HSE06's electronic permittivity can be far off.", "The remaining notes are on the crystal's structure and ground state.", "The magnetic order is undecided, since most of the net moment is that of Fe spins, alone or in chains or layers, on which the other spins' couplings largely cancel, and no order was obtained that differs only in that these alternate.", "In its magnetic order, a distortion shifts atoms by up to 0.06 Å, which is averaged out in the structure that is given.", "Without a U, the gap in r²SCAN of a compound with moments on an open d shell can be several times too narrow."]}, "run_times": {"this_property": ["HSE06 single point (25 atoms, 18 k-points, spin-polarised): 4.3 min on 16 vCPUs (AMD EPYC).", "HSE06 DFPT permittivity and Born charges with their ground state (25 atoms, 18 k-points, spin-polarised): 3.3 h on 32 vCPUs (AMD EPYC).", "Together these used 107 vCPU-hours."]}}